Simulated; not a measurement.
{"material": "P6₃/mmc Ti₂GaC(0001) on Pm-3m Pd₃Sn(111)", "family": "joints between two conductors", "design": {"substrate": "Pd3Sn", "film": "Ti2GaC", "fit": 1}, "method": "One abrupt interface between two stoichiometric slabs in vacuum, at 0 K, with the film strained to the substrate. Indices are on the axes of each space group's standard setting. Each crystal was relaxed beforehand in r²SCAN+rVV10 in VASP. The learned potential PET-MAD ranked its faces and endings, and with D3 chose the arrangement, and but for magnetic metals and some other magnets set the film's thinning and inner displacements and each slab's far face, which DFT holds as they are. r²SCAN+rVV10 in our DFT code (PAW, 480 eV, dipole correction) relaxed up to 6 Å on each side of the interface, and the same atoms of each slab alone, for up to three pairs of endings. The values are those of the pair with the highest work of separation less the cost of its two cuts, which is the potential's less what the bare slabs gain in DFT.", "check_against_measurements": {"summary": "The works were compared with published values for 30 pairs. The 6 pairs of solid elements, whose values rest on estimated surface energies, were 0.27 J/m² off (root mean square), but the 24 of a metal on a carbide, nitride or boride, mostly measured as liquid drops and then raised by 28% (the median by which the solid metals' calculated surface energies exceed their liquids' measured surface tensions), were 1.3 J/m² too high on average, and their differences hardly beat predicting none (1.15 against 1.26 J/m²). The work functions of 41 faces, nearly all of elements, were 0.31 eV off, and 0.11 eV too low on average. Works between other compounds, and the distance, are unchecked. About a fifth of the library was added after this comparison: most of its magnets, ordered alloys and semimetals, every crystal of over 24 atoms, and those with Pr, Nd or a noble gas.", "properties": {"work of separation": {"bar": "missed, with an error in a change of 1.18 J/m², against a bar of 0.45 and 1.44 for predicting no change", "least_change_taken_as_resolved": "1.45 J/m²"}, "contact potential": {"bar": "missed, with an error in a change of 0.41 eV, against a bar of 0.30 and 0.82 for predicting no change", "least_change_taken_as_resolved": "0.45 eV"}}}, "warnings": ["Nothing tests how far the two crystals would react in time, or whether this interface could be grown. Other faces, endings or oxygen contents can give very different values."], "substrate": {"formula": "Pd3Sn", "space_group": "Pm-3m", "lattice_lengths_A": [3.993, 3.993, 3.993], "face": "(111)", "cells_in_the_ending": 1, "outer_planes_before_relaxing": "Pd₃Sn, Pd₃Sn at 2.3 Å", "on_the_relaxed_bare_face": "each element's outermost atom lies at a depth of 0.0 Å for Sn and 0.0 Å for Pd", "bare_work_function_eV": 4.73}, "film": {"formula": "Ti2GaC", "space_group": "P6_3/mmc", "lattice_lengths_A": [3.064, 3.064, 13.316], "face": "(0001)", "cells_in_the_ending": 1, "outer_planes_before_relaxing": "Ti, C at 1.1 Å, Ti at 2.3 Å", "on_the_relaxed_bare_face": "each element's outermost atom lies at a depth of 0.0 Å for Ti, 1.1 Å for C and 4.4 Å for Ga", "note": "The lattice lengths are the unstrained crystal's, and the bare levels the strained film's.", "bare_work_function_eV": 4.76}, "fit": "13 cells of Ti₂GaC(0001) on 4 of Pd₃Sn(111), with [2-750] along [10-1], in 110.5 Å² and 184 atoms; the film is strained by +2.2% and +2.2% in the plane and −1.0% along its normal", "values": {"work_of_separation_J_per_m2": 4.19, "shortest_distance_across_A": 2.45, "contact_potential_eV": 0.02}, "standard_errors": {}, "definitions": {"work_of_separation_J_per_m2": "The energy to part the interface into two relaxed slabs, with the film still strained.", "shortest_distance_across_A": "The shortest distance between an atom of the substrate and one of the film.", "contact_potential_eV": "The film's work function less the substrate's, on the bare faces that join."}, "search": ["the learned potential PET-MAD, with D3's dispersion, relaxed 32 placings of 2 pairs of endings, and has a work of separation of 4.48 J/m² for this one", "Pd₃Sn ends, before relaxing and in one cell of its face, in Pd₃Sn, Pd₃Sn at 2.3 Å", "Ti₂GaC ends, before relaxing and in one cell of its face, in Ti, C at 1.1 Å, Ti at 2.3 Å"], "other_endings": ["in the same DFT with Ti₂GaC ending in Ga, Ti at 2.2 Å, which ranks 1.14 J/m² behind: contact potential −0.37 eV and work of separation 3.04 J/m², with a bare work function of 4.37 eV for Ti₂GaC and Ga–Pd nearest across (its joined cell's furthest atom, of Ga, moved 1.11 Å)"], "bonding": "shortest distance across 2.45 Å (Ti–Pd, the film's atom first); contacts within 1.17 times their covalent radii and 0.7 Å of both atoms' shortest: Ti–Pd 22.6 per nm² at 2.45–3.24 Å, Ti–Sn 7.2 per nm² at 2.78–3.32 Å", "structure": {"cell_A": [[11.294, 0.0, 0.0], [-5.647, 9.781, 0.0], [0.0, 0.0, 35.84]], "symbols": "Pd Pd Pd Sn Pd Pd Pd Sn Pd Pd Pd Sn Pd Pd Pd Sn Pd Pd Pd Sn Pd Pd Pd Sn Pd Pd Pd Sn Pd Pd Pd Sn Pd Pd Pd Sn Pd Pd Pd Sn Pd Pd Pd Sn Pd Pd Pd Sn Pd Pd Pd Sn Pd Pd Pd Sn Pd Pd Pd Sn Pd Pd Pd Sn Pd Pd Pd Sn Pd Pd Pd Sn Pd Pd Pd Sn Pd Pd Pd Sn Ga Ti C Ti Ga Ti C Ti Ga Ti C Ti Ga Ti C Ti Ga Ti C Ti Ga Ti C Ti Ga Ti C Ti Ga Ti C Ti Ga Ti C Ti Ga Ti C Ti Ga Ti C Ti Ga Ti C Ti Ga Ti C Ti Ga Ti C Ti Ga Ti C Ti Ga Ti C Ti Ga Ti C Ti Ga Ti C Ti Ga Ti C Ti Ga Ti C Ti Ga Ti C Ti Ga Ti C Ti Ga Ti C Ti Ga Ti C Ti Ga Ti C Ti Ga Ti C Ti", "substrate_atoms": 80, "positions_from_the_learned_potential_A": [[4.24, 0.81, 6.77], [2.82, 3.26, 6.77], [1.41, 0.81, 6.77], [-0.0, 3.26, 6.68], [1.4, 2.45, 9.02], [-2.82, 9.78, 9.02], [4.24, 2.45, 9.02], [0.0, 9.78, 9.0], [-1.41, 4.08, 11.3], [-0.0, 1.63, 11.3], [1.41, 4.08, 11.3], [2.82, 1.63, 11.3], [4.27, 0.8, 13.63], [2.81, 3.2, 13.59], [1.42, 0.8, 13.64], [-0.05, 3.25, 13.6], [1.25, 2.45, 16.0], [2.86, 0.13, 16.06], [4.22, 2.43, 16.02], [5.65, 9.75, 15.87], [1.42, 5.7, 6.77], [0.0, 8.16, 6.77], [-1.41, 5.71, 6.77], [-2.83, 8.15, 6.68], [-1.42, 7.34, 9.02], [-0.0, 4.89, 9.02], [1.41, 7.34, 9.02], [2.83, 4.89, 9.0], [-4.24, 8.97, 11.3], [-2.82, 6.52, 11.3], [-1.41, 8.97, 11.3], [0.0, 6.52, 11.3], [1.36, 5.64, 13.55], [0.09, 8.16, 13.57], [-1.46, 5.81, 13.57], [-2.82, 8.19, 13.61], [-1.26, 7.57, 15.93], [-0.2, 4.96, 15.88], [1.52, 7.17, 15.86], [-2.89, 5.03, 15.79], [9.89, 0.81, 6.77], [8.47, 3.26, 6.77], [7.06, 0.81, 6.77], [5.64, 3.26, 6.68], [7.05, 2.45, 9.02], [2.82, 9.78, 9.02], [-1.41, 2.45, 9.02], [-5.64, 9.78, 9.0], [4.24, 4.08, 11.3], [5.65, 1.63, 11.3], [7.06, 4.08, 11.3], [8.47, 1.63, 11.3], [9.9, 0.84, 13.64], [8.46, 3.3, 13.62], [7.12, 0.84, 13.6], [5.65, 3.25, 13.62], [7.08, 2.47, 16.03], [2.91, 9.65, 15.99], [9.76, 2.46, 16.04], [5.84, 0.04, 15.79], [7.07, 5.7, 6.77], [5.65, 8.16, 6.77], [4.24, 5.71, 6.77], [2.82, 8.15, 6.68], [4.22, 7.34, 9.02], [5.65, 4.89, 9.02], [-4.23, 7.34, 9.02], [-2.82, 4.89, 9.0], [1.41, 8.97, 11.3], [2.82, 6.52, 11.3], [4.24, 8.97, 11.3], [5.65, 6.52, 11.3], [7.01, 5.73, 13.6], [5.64, 8.14, 13.65], [4.22, 5.67, 13.61], [2.87, 8.13, 13.58], [4.31, 7.16, 16.02], [5.62, 4.84, 16.02], [-4.15, 7.41, 16.02], [2.71, 4.74, 15.75], [6.03, 1.36, 29.16], [5.59, 3.12, 27.07], [7.33, 2.62, 25.93], [6.02, 1.36, 24.8], [5.59, 3.12, 22.66], [6.01, 1.36, 20.51], [7.32, 2.61, 19.4], [5.6, 3.13, 18.26], [3.85, 3.62, 29.16], [3.42, 5.38, 27.07], [5.15, 4.88, 25.93], [3.85, 3.62, 24.8], [3.42, 5.38, 22.66], [3.86, 3.63, 20.51], [5.17, 4.88, 19.4], [3.49, 5.44, 18.3], [2.99, 0.61, 29.16], [2.55, 2.37, 27.07], [4.29, 1.87, 25.93], [2.98, 0.61, 24.8], [2.55, 2.37, 22.66], [2.98, 0.6, 20.53], [4.28, 1.87, 19.4], [2.57, 2.35, 18.25], [1.68, 5.88, 29.16], [1.24, 7.63, 27.07], [2.98, 7.13, 25.93], [1.68, 5.88, 24.8], [1.25, 7.64, 22.66], [1.68, 5.89, 20.49], [2.97, 7.17, 19.36], [1.22, 7.68, 18.26], [0.81, 2.87, 29.16], [0.38, 4.62, 27.07], [2.11, 4.12, 25.93], [0.81, 2.87, 24.8], [0.38, 4.63, 22.66], [0.84, 2.87, 20.51], [2.16, 4.13, 19.36], [0.42, 4.58, 18.26], [5.59, 9.64, 29.16], [-0.49, 1.62, 27.07], [1.24, 1.11, 25.93], [5.59, 9.64, 24.8], [-0.49, 1.62, 22.66], [5.59, 9.64, 20.52], [1.26, 1.11, 19.39], [-0.47, 1.61, 18.27], [-0.49, 8.14, 29.16], [4.72, 0.11, 27.07], [0.81, 9.39, 25.93], [-0.49, 8.14, 24.8], [4.72, 0.11, 22.66], [-0.51, 8.12, 20.5], [0.78, 9.41, 19.36], [4.63, 0.11, 18.3], [-1.36, 5.13, 29.16], [-1.8, 6.88, 27.07], [-0.06, 6.38, 25.93], [-1.36, 5.13, 24.8], [-1.79, 6.88, 22.66], [-1.35, 5.12, 20.5], [-0.06, 6.37, 19.33], [-1.84, 6.84, 18.25], [9.07, 2.12, 29.16], [8.63, 3.87, 27.07], [-0.93, 3.37, 25.93], [9.06, 2.12, 24.8], [8.63, 3.87, 22.66], [9.07, 2.12, 20.52], [-0.89, 3.36, 19.38], [8.65, 3.8, 18.29], [2.55, 8.89, 29.16], [7.76, 0.86, 27.07], [9.5, 0.36, 25.93], [2.55, 8.89, 24.8], [7.76, 0.86, 22.66], [2.53, 8.91, 20.5], [9.49, 0.39, 19.39], [7.75, 0.89, 18.26], [-3.53, 7.38, 29.16], [-3.97, 9.14, 27.07], [-2.23, 8.64, 25.93], [-3.53, 7.38, 24.8], [-3.96, 9.14, 22.66], [-3.54, 7.36, 20.51], [-2.25, 8.6, 19.38], [-3.98, 9.13, 18.27], [6.9, 4.37, 29.16], [6.46, 6.13, 27.07], [-3.1, 5.63, 25.93], [6.89, 4.37, 24.8], [6.46, 6.13, 22.66], [6.89, 4.37, 20.52], [-3.11, 5.59, 19.38], [6.45, 6.13, 18.25], [4.72, 6.63, 29.16], [4.28, 8.39, 27.07], [6.02, 7.88, 25.93], [4.72, 6.63, 24.8], [4.29, 8.39, 22.66], [4.71, 6.65, 20.52], [6.01, 7.88, 19.39], [4.29, 8.43, 18.26]], "relaxed_positions_A": [[4.24, 0.81, 6.77], [2.82, 3.26, 6.77], [1.41, 0.81, 6.77], [-0.0, 3.26, 6.68], [1.4, 2.45, 9.02], [-2.82, 9.78, 9.02], [4.24, 2.45, 9.02], [0.0, 9.78, 9.0], [-1.41, 4.08, 11.3], [0.0, 1.63, 11.3], [1.41, 4.08, 11.3], [2.82, 1.63, 11.3], [4.27, 0.81, 13.64], [2.82, 3.19, 13.59], [1.42, 0.8, 13.65], [-0.05, 3.25, 13.6], [1.26, 2.42, 16.02], [2.85, 0.11, 16.09], [4.22, 2.42, 16.06], [5.65, 9.75, 15.89], [1.42, 5.7, 6.77], [0.0, 8.16, 6.77], [-1.41, 5.71, 6.77], [-2.83, 8.15, 6.68], [-1.42, 7.34, 9.02], [-0.0, 4.89, 9.02], [1.41, 7.34, 9.02], [2.83, 4.89, 9.0], [-4.24, 8.97, 11.3], [-2.82, 6.52, 11.3], [-1.41, 8.97, 11.3], [0.0, 6.52, 11.3], [1.35, 5.63, 13.56], [0.09, 8.15, 13.57], [-1.47, 5.8, 13.58], [-2.82, 8.19, 13.61], [-1.26, 7.57, 15.96], [-0.21, 4.96, 15.92], [1.53, 7.17, 15.88], [-2.91, 5.05, 15.8], [9.89, 0.81, 6.77], [8.47, 3.26, 6.77], [7.06, 0.81, 6.77], [5.64, 3.26, 6.68], [7.05, 2.45, 9.02], [2.82, 9.78, 9.02], [-1.41, 2.45, 9.02], [-5.64, 9.78, 9.0], [4.24, 4.08, 11.3], [5.65, 1.63, 11.3], [7.06, 4.08, 11.3], [8.47, 1.63, 11.3], [9.89, 0.83, 13.65], [8.46, 3.3, 13.63], [7.12, 0.85, 13.6], [5.65, 3.25, 13.61], [7.09, 2.47, 16.08], [2.92, 9.68, 16.02], [9.77, 2.45, 16.08], [5.85, 0.03, 15.78], [7.07, 5.7, 6.77], [5.65, 8.16, 6.77], [4.24, 5.71, 6.77], [2.82, 8.15, 6.68], [4.22, 7.34, 9.02], [5.65, 4.89, 9.02], [-4.23, 7.34, 9.02], [-2.82, 4.89, 9.0], [1.41, 8.97, 11.3], [2.82, 6.52, 11.3], [4.24, 8.97, 11.3], [5.65, 6.52, 11.3], [6.99, 5.73, 13.6], [5.64, 8.15, 13.66], [4.21, 5.67, 13.63], [2.87, 8.13, 13.58], [4.31, 7.18, 16.06], [5.62, 4.85, 16.06], [-4.18, 7.41, 16.04], [2.69, 4.72, 15.76], [6.03, 1.37, 29.2], [5.59, 3.12, 27.1], [7.32, 2.62, 25.96], [6.02, 1.37, 24.83], [5.59, 3.12, 22.69], [6.02, 1.36, 20.53], [7.33, 2.62, 19.43], [5.6, 3.13, 18.28], [3.85, 3.62, 29.2], [3.42, 5.38, 27.1], [5.15, 4.88, 25.96], [3.85, 3.62, 24.83], [3.42, 5.38, 22.69], [3.85, 3.63, 20.53], [5.17, 4.89, 19.43], [3.49, 5.45, 18.31], [2.98, 0.61, 29.2], [2.55, 2.37, 27.1], [4.28, 1.87, 25.96], [2.98, 0.61, 24.83], [2.55, 2.37, 22.69], [2.98, 0.61, 20.55], [4.28, 1.87, 19.42], [2.56, 2.36, 18.26], [1.68, 5.88, 29.2], [1.24, 7.64, 27.1], [2.98, 7.13, 25.96], [1.68, 5.88, 24.83], [1.25, 7.64, 22.69], [1.68, 5.89, 20.51], [2.98, 7.17, 19.39], [1.22, 7.68, 18.27], [0.81, 2.87, 29.2], [0.37, 4.63, 27.1], [2.11, 4.12, 25.96], [0.81, 2.87, 24.83], [0.38, 4.63, 22.69], [0.84, 2.88, 20.53], [2.15, 4.14, 19.38], [0.41, 4.58, 18.27], [5.59, 9.64, 29.2], [-0.49, 1.62, 27.1], [1.24, 1.11, 25.96], [5.59, 9.64, 24.83], [-0.49, 1.62, 22.69], [5.59, 9.65, 20.54], [1.26, 1.11, 19.41], [-0.47, 1.63, 18.29], [-0.49, 8.14, 29.2], [4.72, 0.11, 27.1], [0.81, 9.39, 25.96], [-0.49, 8.14, 24.83], [4.72, 0.11, 22.69], [-0.5, 8.13, 20.52], [0.78, 9.41, 19.38], [4.63, 0.13, 18.31], [-1.36, 5.13, 29.2], [-1.8, 6.88, 27.1], [-0.06, 6.38, 25.96], [-1.36, 5.13, 24.83], [-1.79, 6.88, 22.69], [-1.35, 5.13, 20.52], [-0.06, 6.38, 19.35], [-1.83, 6.85, 18.26], [9.07, 2.12, 29.2], [8.63, 3.87, 27.1], [-0.93, 3.37, 25.96], [9.06, 2.12, 24.83], [8.63, 3.88, 22.69], [9.07, 2.12, 20.55], [-0.9, 3.36, 19.41], [8.64, 3.8, 18.31], [2.55, 8.89, 29.2], [7.76, 0.86, 27.1], [9.5, 0.36, 25.96], [2.55, 8.89, 24.83], [7.76, 0.87, 22.69], [2.53, 8.91, 20.52], [9.49, 0.39, 19.41], [7.76, 0.88, 18.27], [-3.53, 7.38, 29.2], [-3.97, 9.14, 27.1], [-2.23, 8.64, 25.96], [-3.54, 7.38, 24.83], [-3.97, 9.14, 22.69], [-3.54, 7.37, 20.53], [-2.25, 8.62, 19.41], [-3.96, 9.13, 18.28], [6.89, 4.38, 29.2], [6.46, 6.13, 27.1], [-3.1, 5.63, 25.96], [6.89, 4.38, 24.83], [6.46, 6.13, 22.69], [6.89, 4.38, 20.54], [-3.11, 5.6, 19.39], [6.46, 6.15, 18.27], [4.72, 6.63, 29.2], [4.28, 8.39, 27.1], [6.02, 7.89, 25.96], [4.72, 6.63, 24.83], [4.29, 8.39, 22.69], [4.72, 6.65, 20.55], [6.01, 7.89, 19.41], [4.28, 8.42, 18.27]], "largest_force_eV_per_A": 0.013}, "run_times": ["structure search with the learned potential PET-MAD and D3 (184 atoms): 419 s on 16 vCPUs (AMD EPYC).", "r²SCAN+rVV10 relaxation of a slab in our DFT code, 5 runs (80 to 184 atoms): 33 to 811 s each on 16 vCPUs (AMD EPYC).", "r²SCAN+rVV10 single point of a slab in our DFT code, 2 runs (184 atoms): 399 to 635 s each on 60 vCPUs (AMD EPYC, Intel Xeon).", "r²SCAN+rVV10 single point of a slab in our DFT code, 3 runs (80 to 104 atoms): 50 to 186 s each on 16 vCPUs (AMD EPYC, Intel Xeon)."]}